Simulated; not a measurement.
{"material": "AgNbO₃/SrSn₀.₅Ti₀.₅O₃ on KTaO₃(001)", "family": "junctions of perovskite oxides", "design": {"substrate": "KTaO3", "face": "001", "first": "AgNbO3", "second": "SrSn0.5Ti0.5O3"}, "junction": "AgNbO₃/SrSn₀.₅Ti₀.₅O₃ on KTaO₃(001)", "structure": "perovskite", "substrate": "KTaO₃", "face": "(001)", "method": {"program": "dft", "version": "0.2.0 for most permittivities and relaxations of superlattices", "settings": "PAW at 520 eV. Each layer is relaxed in r²SCAN as a strained bulk crystal. Its band edges are those of a dielectric-dependent hybrid, which is PBE0 with its share of exact exchange set once to the inverse of the layer's electronic permittivity in r²SCAN. r²SCAN adds the shifts from a finer k-mesh and from spin–orbit coupling. The potentials at the atoms of an r²SCAN superlattice line up the two layers, whose middles are held while the interfaces relax, and the barriers are the mean of its two interfaces'."}, "check_against_measurements": {"summary": "The barrier for holes was compared with five measured junctions (Schafranek et al., 2011; Treske et al., 2015; Baniecki et al., 2017; Kim et al., 2019; Hoffmann et al., 2026), which are too few for a verdict. Two of the five are photoemission values that their authors think 0.3 and 0.4 eV too small, and two more junctions were left out since laboratories disagree. Its mean error was 0.58 eV in a value, more than the measured values' mean size of 0.34 eV, and 0.43 eV in a change between two junctions, which beats predicting no change (0.73 eV) only through one of the five. Two barriers calculated as 1.1 eV were measured as 0.16 and 0.30 eV, and one calculated as −0.54 eV as 0.15 eV. HSE06, which hadn't been chosen beforehand, did better on the same five, with 0.37 eV in a value and 0.16 eV in a change. The barrier for electrons did worse than predicting no change, with a mean error of 1.2 eV on six junctions, whose values were derived from valence offsets and gaps, or from tunnelling fits that their authors call underestimates (Kim et al., 2017 and 2019; Cho et al., 2021). Alloys and the gaps are unchecked.", "properties": {"barrier for holes": {"bar": "missed, with too few cases, an error in a change of 0.43 eV, against a bar of 0.35 and 0.73 for predicting no change, and an error in a value of 0.58 eV, against a bar of 0.17", "least_change_taken_as_resolved": "0.75 eV"}}, "failed": {"barrier for electrons": "an error in a change of 0.83 eV, against a bar of 0.13 and 0.27 for predicting no change"}}, "warnings": "An alloy is one small ordered cell, the interfaces are undoped, and the atoms don't vibrate. Whether a layer could be grown, or would relax its strain, separate or take another structure, is untested. Each bulk layer keeps a centre of inversion, so a ferroelectric is calculated unpolarised. The superlattice's free planes can polarise. In five junctions with a titanate, barring their moves in the plane changed the r²SCAN line-up by up to 0.05 eV. Relaxed in the DFT code's r²SCAN, eleven alloys' lattice constants lay from 0.1% below to 0.8% above the interpolated ones, so an alloy's strains can be out by that much. Two B cations in equal amounts are in rock-salt order, whose gap may be far from a random alloy's. The layers share an AO plane at one interface and a BO₂ plane at the other, and the barriers are the mean of the two. Those planes leave no charge even where the cations' valences differ, so any electron gas is left out.", "definitions": "The barrier for electrons is the second layer's conduction edge less the first's, and that for holes is the first's valence edge less the second's. Of the four methods, the last is the result, and the only one that the check against measurements speaks of. The substrate only sets the lattice in the plane. Strain is positive under tension, against a lattice that in an alloy is interpolated linearly between calculated ones.", "barriers_from_the_first_layer_into_the_second_eV": {"r²SCAN": {"electrons": 1.491, "holes": 0.583}, "HSE06": {"electrons": 1.659, "holes": 0.569}, "dielectric-dependent hybrid": {"electrons": 1.826, "holes": 1.035}, "that hybrid with spin–orbit coupling": {"electrons": 1.826, "holes": 1.123}}, "calculated_alignment": "straddling (type I)", "layers": [{"material": "AgNbO₃", "is_an_ordered_model_of_an_alloy": false, "strains_along_the_cell_vectors_in_the_plane_percent": [1.58, 1.58], "principal_strains_in_the_plane_percent": [1.58, 1.58], "strain_along_the_growth_percent": -1.03, "mean_bonds_A": {"Nb–O": 2.003}, "mean_B_O_B_angles_degrees": {"in the plane": 164.7, "across the plane": 157.3}, "electronic_permittivity_r2scan": 7.07, "share_of_exact_exchange": 0.141, "orbitals_of_the_edges_r2scan": {"valence": {"O 2p": 0.6, "Ag 4d": 0.4}, "conduction": {"Nb 4d": 0.999}}, "gap_eV": {"r²SCAN": 1.526, "HSE06": 2.5, "dielectric-dependent hybrid": 2.329, "that hybrid with spin–orbit coupling": 2.241}, "structure_before_relaxing_A": {"symbols": ["O", "O", "O", "O", "O", "O", "O", "O", "O", "O", "O", "O", "Nb", "Nb", "Nb", "Nb", "Ag", "Ag", "Ag", "Ag"], "cell": [[5.643, 0.0, 0.0], [0.0, 5.643, 0.0], [0.0, 0.0, 7.782263]], "positions": [[1.269675, 1.551825, -0.194555], [4.091175, 1.269675, 0.194555], [1.551825, 4.373325, -0.194555], [4.373325, 4.091175, 0.194555], [0.282152, 0.0, 1.945566], [2.539348, 2.8215, 1.945566], [1.269675, 1.551825, 4.085687], [4.091175, 1.269675, 3.696576], [1.551825, 4.373325, 4.085687], [4.373325, 4.091175, 3.696576], [-0.282152, 0.0, 5.836697], [3.103652, 2.8215, 5.836697], [0.0, 0.0, 0.0], [2.8215, 2.8215, 0.0], [0.0, 0.0, 3.891131], [2.8215, 2.8215, 3.891131], [2.8215, 0.0, 1.945566], [0.0, 2.8215, 1.945566], [2.8215, 0.0, 5.836697], [0.0, 2.8215, 5.836697]]}, "structure_after_relaxing_A": {"symbols": ["O", "O", "O", "O", "O", "O", "O", "O", "O", "O", "O", "O", "Nb", "Nb", "Nb", "Nb", "Ag", "Ag", "Ag", "Ag"], "cell": [[5.643, 0.0, 0.0], [0.0, 5.643, 0.0], [0.0, 0.0, 7.775241]], "positions": [[1.409818, 1.41184, 7.506907], [4.231318, 1.40966, 0.268333], [1.411682, 4.23334, 7.506907], [4.233182, 4.23116, 0.268333], [0.391017, 0.000421, 1.94381], [2.430483, 2.821921, 1.94381], [1.409818, 1.41184, 4.155954], [4.231318, 1.40966, 3.619287], [1.411682, 4.23334, 4.155954], [4.233182, 4.23116, 3.619287], [5.251983, -0.000421, 5.83143], [3.212517, 2.821079, 5.83143], [0.0, 0.0, 0.0], [2.8215, 2.8215, 0.0], [0.0, 0.0, 3.88762], [2.8215, 2.8215, 3.88762], [2.842979, -0.001712, 1.94381], [-0.021479, 2.819788, 1.94381], [2.800021, 0.001712, 5.83143], [0.021479, 2.823212, 5.83143]]}}, {"material": "SrSn₀.₅Ti₀.₅O₃", "is_an_ordered_model_of_an_alloy": true, "strains_along_the_cell_vectors_in_the_plane_percent": [0.36, 0.36], "principal_strains_in_the_plane_percent": [0.36, 0.36], "strain_along_the_growth_percent": -0.35, "mean_bonds_A": {"Sn–O": 2.052, "Ti–O": 1.962}, "mean_B_O_B_angles_degrees": {"in the plane": 166.2, "across the plane": 163.4}, "electronic_permittivity_r2scan": 4.55, "share_of_exact_exchange": 0.22, "orbitals_of_the_edges_r2scan": {"valence": {"O 2p": 0.997}, "conduction": {"O 2s": 0.093, "O 2p": 0.078, "Sn 5s": 0.178, "Ti 3d": 0.646}}, "gap_eV": {"r²SCAN": 3.6, "HSE06": 4.728, "dielectric-dependent hybrid": 5.19, "that hybrid with spin–orbit coupling": 5.191}, "structure_before_relaxing_A": {"symbols": ["O", "O", "O", "O", "O", "O", "O", "O", "O", "O", "O", "O", "Sn", "Ti", "Ti", "Sn", "Sr", "Sr", "Sr", "Sr"], "cell": [[5.643, 0.0, 0.0], [0.0, 5.643, 0.0], [0.0, 0.0, 7.936076]], "positions": [[1.269675, 1.551825, -0.19838], [4.091175, 1.269675, 0.19838], [1.551825, 4.373325, -0.19838], [4.373325, 4.091175, 0.19838], [0.282181, 0.0, 1.984019], [2.539319, 2.8215, 1.984019], [1.269675, 1.551825, 4.166418], [4.091175, 1.269675, 3.769658], [1.551825, 4.373325, 4.166418], [4.373325, 4.091175, 3.769658], [-0.282181, 0.0, 5.952057], [3.103681, 2.8215, 5.952057], [0.0, 0.0, 0.0], [2.8215, 2.8215, 0.0], [0.0, 0.0, 3.968038], [2.8215, 2.8215, 3.968038], [2.8215, 0.0, 1.984019], [0.0, 2.8215, 1.984019], [2.8215, 0.0, 5.952057], [0.0, 2.8215, 5.952057]]}, "structure_after_relaxing_A": {"symbols": ["O", "O", "O", "O", "O", "O", "O", "O", "O", "O", "O", "O", "Sn", "Ti", "Ti", "Sn", "Sr", "Sr", "Sr", "Sr"], "cell": [[5.643, 0.0, 0.0], [0.0, 5.643, 0.0], [-0.007368, 0.0, 7.925453]], "positions": [[1.353115, 1.524858, 7.716053], [4.116224, 1.357916, 0.211437], [1.519408, 4.285084, 7.714016], [4.282517, 4.118142, 0.2094], [0.285483, 0.023238, 2.027443], [2.532333, 2.844738, 1.935283], [1.29104, 1.463584, 4.174163], [4.178299, 1.296642, 3.753327], [1.457333, 4.346358, 4.172126], [4.344592, 4.179416, 3.75129], [5.350149, -0.023238, 5.89801], [3.103299, 2.798262, 5.99017], [0.0, 0.0, -0.0], [2.8215, 2.8215, 0.0], [-0.003684, 0.0, 3.962726], [2.817816, 2.8215, 3.962726], [2.835832, -0.058301, 1.980848], [-0.018016, 2.763199, 1.981879], [2.7998, 0.058301, 5.944605], [0.010648, 2.879801, 5.943574]]}}], "superlattice": {"thicknesses_A": {"AgNbO₃": 21.4, "SrSn₀.₅Ti₀.₅O₃": 25.8}, "atoms_held": [1, 3, 6, 8, 11, 14, 17, 20, 23, 26, 29, 31, 34, 36, 39, 42, 45, 48, 51, 53, 56, 59, 63, 66, 70, 73, 76, 79, 82, 85, 89, 92, 95, 98, 102, 105, 108, 111, 115, 118], "structure_before_relaxing_A": {"symbols": ["O", "O", "O", "O", "O", "O", "O", "O", "O", "O", "O", "O", "O", "O", "O", "O", "O", "O", "O", "O", "O", "O", "O", "O", "O", "O", "O", "O", "O", "O", "O", "O", "O", "Nb", "Nb", "Nb", "Nb", "Nb", "Nb", "Nb", "Nb", "Nb", "Nb", "Nb", "Ag", "Ag", "Ag", "Ag", "Ag", "Ag", "Ag", "Ag", "Ag", "Ag", "Ag", "O", "O", "O", "O", "O", "O", "O", "O", "O", "O", "O", "O", "O", "O", "O", "O", "O", "O", "O", "O", "O", "O", "O", "O", "O", "O", "O", "O", "O", "O", "O", "O", "O", "O", "O", "O", "O", "O", "O", "Sn", "Sn", "Sn", "Ti", "Ti", "Ti", "Ti", "Ti", "Ti", "Ti", "Sn", "Sn", "Sn", "Sr", "Sr", "Sr", "Sr", "Sr", "Sr", "Sr", "Sr", "Sr", "Sr", "Sr", "Sr", "Sr"], "cell": [[5.643, 0.0, 0.0], [0.0, 5.643, 0.0], [-0.023946, 0.0, 47.139635]], "positions": [[1.385872, 1.41184, 46.871301], [1.409818, 1.41184, 7.506907], [1.409818, 1.41184, 15.282148], [4.231318, 1.40966, 8.043574], [4.231318, 1.40966, 15.818815], [1.387736, 4.23334, 46.871301], [1.411682, 4.23334, 7.506907], [1.411682, 4.23334, 15.282148], [4.233182, 4.23116, 8.043574], [4.233182, 4.23116, 15.818815], [0.391017, 0.000421, 1.94381], [0.391017, 0.000421, 9.719051], [0.391017, 0.000421, 17.494292], [2.430483, 2.821921, 1.94381], [2.430483, 2.821921, 9.719051], [2.430483, 2.821921, 17.494292], [1.409818, 1.41184, 4.155954], [1.409818, 1.41184, 11.931195], [1.409818, 1.41184, 19.706436], [4.231318, 1.40966, 3.619287], [4.231318, 1.40966, 11.394528], [4.231318, 1.40966, 19.169769], [1.411682, 4.23334, 4.155954], [1.411682, 4.23334, 11.931195], [1.411682, 4.23334, 19.706436], [4.233182, 4.23116, 3.619287], [4.233182, 4.23116, 11.394528], [4.233182, 4.23116, 19.169769], [5.251983, 5.642579, 5.83143], [5.251983, 5.642579, 13.606671], [3.212517, 2.821079, 5.83143], [3.212517, 2.821079, 13.606671], [3.212517, 2.821079, 21.381912], [-0.0, -0.0, 0.0], [-0.0, -0.0, 7.775241], [-0.0, -0.0, 15.550482], [2.8215, 2.8215, 7.775241], [2.8215, 2.8215, 15.550482], [-0.0, -0.0, 3.88762], [-0.0, -0.0, 11.662861], [-0.0, -0.0, 19.438102], [2.8215, 2.8215, 3.88762], [2.8215, 2.8215, 11.662861], [2.8215, 2.8215, 19.438102], [2.842979, 5.641288, 1.94381], [2.842979, 5.641288, 9.719051], [2.842979, 5.641288, 17.494292], [5.621521, 2.819788, 1.94381], [5.621521, 2.819788, 9.719051], [5.621521, 2.819788, 17.494292], [2.800021, 0.001712, 5.83143], [2.800021, 0.001712, 13.606671], [0.021479, 2.823212, 5.83143], [0.021479, 2.823212, 13.606671], [0.021479, 2.823212, 21.381912], [1.358641, 1.524858, 23.153876], [1.351273, 1.524858, 31.079329], [1.343905, 1.524858, 39.004782], [4.114382, 1.357916, 23.574713], [4.107014, 1.357916, 31.500166], [4.099646, 1.357916, 39.425619], [4.116224, 1.357916, 0.211437], [1.524934, 4.285084, 23.151839], [1.517566, 4.285084, 31.077292], [1.510198, 4.285084, 39.002745], [4.280675, 4.118142, 23.572676], [4.273307, 4.118142, 31.498129], [4.265939, 4.118142, 39.423582], [4.282517, 4.118142, 0.2094], [0.283641, 0.023238, 25.390719], [0.276273, 0.023238, 33.316172], [0.268905, 0.023238, 41.241625], [2.530491, 2.844738, 25.298559], [2.523123, 2.844738, 33.224012], [2.515755, 2.844738, 41.149465], [1.289198, 1.463584, 27.537439], [1.28183, 1.463584, 35.462892], [1.274462, 1.463584, 43.388345], [4.176457, 1.296642, 27.116603], [4.169089, 1.296642, 35.042056], [4.161721, 1.296642, 42.967509], [1.455491, 4.346358, 27.535402], [1.448123, 4.346358, 35.460855], [1.440755, 4.346358, 43.386308], [4.34275, 4.179416, 27.114566], [4.335382, 4.179416, 35.040019], [4.328014, 4.179416, 42.965472], [5.355675, 5.619762, 21.335833], [5.348307, 5.619762, 29.261286], [5.340939, 5.619762, 37.186739], [5.333571, 5.619762, 45.112192], [3.101457, 2.798262, 29.353446], [3.094089, 2.798262, 37.278899], [3.086721, 2.798262, 45.204352], [-0.001842, -0.0, 23.363276], [-0.00921, -0.0, 31.288729], [-0.016578, -0.0, 39.214182], [2.819658, 2.8215, 23.363276], [2.81229, 2.8215, 31.288729], [2.804922, 2.8215, 39.214182], [2.8215, 2.8215, 0.0], [-0.005526, -0.0, 27.326002], [-0.012894, -0.0, 35.251455], [-0.020262, -0.0, 43.176908], [2.815974, 2.8215, 27.326002], [2.808606, 2.8215, 35.251455], [2.801238, 2.8215, 43.176908], [2.83399, 5.584699, 25.344124], [2.826622, 5.584699, 33.269577], [2.819254, 5.584699, 41.19503], [5.623142, 2.763199, 25.345155], [5.615774, 2.763199, 33.270608], [5.608406, 2.763199, 41.196061], [2.805326, 0.058301, 21.382428], [2.797958, 0.058301, 29.307881], [2.79059, 0.058301, 37.233334], [2.783222, 0.058301, 45.158787], [0.008806, 2.879801, 29.30685], [0.001438, 2.879801, 37.232303], [-0.00593, 2.879801, 45.157756]]}, "structure_after_relaxing_A": {"symbols": ["O", "O", "O", "O", "O", "O", "O", "O", "O", "O", "O", "O", "O", "O", "O", "O", "O", "O", "O", "O", "O", "O", "O", "O", "O", "O", "O", "O", "O", "O", "O", "O", "O", "Nb", "Nb", "Nb", "Nb", "Nb", "Nb", "Nb", "Nb", "Nb", "Nb", "Nb", "Ag", "Ag", "Ag", "Ag", "Ag", "Ag", "Ag", "Ag", "Ag", "Ag", "Ag", "O", "O", "O", "O", "O", "O", "O", "O", "O", "O", "O", "O", "O", "O", "O", "O", "O", "O", "O", "O", "O", "O", "O", "O", "O", "O", "O", "O", "O", "O", "O", "O", "O", "O", "O", "O", "O", "O", "O", "Sn", "Sn", "Sn", "Ti", "Ti", "Ti", "Ti", "Ti", "Ti", "Ti", "Sn", "Sn", "Sn", "Sr", "Sr", "Sr", "Sr", "Sr", "Sr", "Sr", "Sr", "Sr", "Sr", "Sr", "Sr", "Sr"], "cell": [[5.643, 0.0, 0.0], [0.0, 5.643, 0.0], [-0.023946, 0.0, 47.139635]], "positions": [[1.278908, 1.42874, 46.862869], [1.409818, 1.41184, 7.506907], [1.553032, 1.264183, 15.253743], [4.231318, 1.40966, 8.043574], [4.39791, 1.557179, 15.785493], [1.485373, 4.250599, 46.86511], [1.411682, 4.23334, 7.506907], [1.267282, 4.075819, 15.337046], [4.233182, 4.23116, 8.043574], [4.084407, 4.387025, 15.824388], [0.339963, -0.065865, 1.952006], [0.391017, 0.000421, 9.719051], [0.347653, 0.064602, 17.48497], [2.48932, 2.751382, 1.927059], [2.430483, 2.821921, 9.719051], [2.477057, 2.696072, 17.48475], [1.606626, 1.209834, 4.130912], [1.409818, 1.41184, 11.931195], [1.279053, 1.50618, 19.762103], [4.449703, 1.597487, 3.625063], [4.231318, 1.40966, 11.394528], [4.033389, 1.133137, 19.314857], [1.250346, 4.042402, 4.132339], [1.411682, 4.23334, 11.931195], [1.623014, 4.382657, 19.585596], [4.063338, 4.413731, 3.630639], [4.233182, 4.23116, 11.394528], [4.40932, 3.994084, 19.140522], [5.264145, 5.668206, 5.828175], [5.251983, 5.642579, 13.606671], [3.181334, 2.832551, 5.826264], [3.212517, 2.821079, 13.606671], [3.132162, 2.846188, 21.366838], [0.003566, 0.087445, 0.044423], [0.0, 0.0, 7.775241], [0.201742, -0.017073, 15.493835], [2.8215, 2.8215, 7.775241], [3.036464, 2.841387, 15.597218], [0.225465, -0.04084, 3.948379], [0.0, 0.0, 11.662861], [-0.167075, -0.105828, 19.3774], [3.054073, 2.841956, 3.812047], [2.8215, 2.8215, 11.662861], [2.642984, 2.791362, 19.489954], [2.882028, 5.711935, 1.921786], [2.842979, 5.641288, 9.719051], [2.817204, 5.667577, 17.447936], [5.716901, 2.833902, 1.878822], [5.621521, 2.819788, 9.719051], [5.686485, 2.738779, 17.514975], [2.862183, -0.006797, 5.875648], [2.800021, 0.001712, 13.606671], [0.047038, 2.767615, 5.84365], [0.021479, 2.823212, 13.606671], [-0.073674, 2.764864, 21.543843], [1.341328, 1.503557, 23.123203], [1.351273, 1.524858, 31.079329], [1.333929, 1.526876, 39.013607], [4.063859, 1.293476, 23.528402], [4.107014, 1.357916, 31.500166], [4.088271, 1.339161, 39.429405], [4.130724, 1.222875, 0.124662], [1.554581, 4.28969, 23.278903], [1.517566, 4.285084, 31.077292], [1.519379, 4.286753, 39.015769], [4.235975, 4.107269, 23.652969], [4.273307, 4.118142, 31.498129], [4.274803, 4.099292, 39.430416], [4.319237, 4.049283, 0.128724], [0.25813, 0.064731, 25.393919], [0.276273, 0.023238, 33.316172], [0.256839, 0.013446, 41.253766], [2.533867, 2.732493, 25.305927], [2.523123, 2.844738, 33.224012], [2.522656, 2.829171, 41.166231], [1.289404, 1.444707, 27.564543], [1.28183, 1.463584, 35.462892], [1.239921, 1.466145, 43.4009], [4.172392, 1.277076, 27.154284], [4.169089, 1.296642, 35.042056], [4.135968, 1.25076, 43.006011], [1.458821, 4.3304, 27.501368], [1.448123, 4.346358, 35.460855], [1.459177, 4.353111, 43.39252], [4.34274, 4.155711, 27.096539], [4.335382, 4.179416, 35.040019], [4.346752, 4.140252, 42.99624], [5.373048, 5.437619, 21.33058], [5.349885, 5.58596, 29.262789], [5.340939, 5.619762, 37.186739], [5.362908, 5.55888, 45.164793], [3.100103, 2.809414, 29.358294], [3.094089, 2.798262, 37.278899], [3.072125, 2.739892, 45.226058], [-0.019535, -0.043707, 23.361601], [-0.00921, 0.0, 31.288729], [-0.017854, -0.008648, 39.218969], [2.802077, 2.801928, 23.401864], [2.81229, 2.8215, 31.288729], [2.805494, 2.811462, 39.220477], [2.823225, 2.955777, 0.03049], [-0.012538, -0.010913, 27.323666], [-0.012894, 0.0, 35.251455], [-0.016286, -0.01435, 43.191687], [2.815093, 2.801141, 27.335163], [2.808606, 2.8215, 35.251455], [2.796207, 2.804841, 43.201229], [2.819426, 5.570619, 25.363269], [2.826622, 5.584699, 33.269577], [2.819282, 5.560365, 41.208683], [5.620097, 2.73121, 25.318431], [5.615774, 2.763199, 33.270608], [5.606568, 2.743345, 41.210938], [2.765016, 0.034955, 21.496605], [2.795904, 0.04429, 29.308177], [2.79059, 0.058301, 37.233334], [2.795997, 0.084063, 45.182118], [0.006685, 2.876205, 29.304561], [0.001438, 2.879801, 37.232303], [-0.023078, 2.911285, 45.179939]]}}, "run_times": ["r²SCAN relaxation of a strained layer in the DFT code, 4 runs (20 atoms): 26 to 102 s each on 16 vCPUs (AMD EPYC, Intel Xeon).", "r²SCAN bands and permittivity of a strained layer in the DFT code, 2 runs (20 atoms): 63 to 66 s each on 16 vCPUs (AMD EPYC).", "r²SCAN, HSE06, dielectric-dependent hybrid and spin–orbit levels of a strained layer in the DFT code, 2 runs (20 atoms): 107 to 211 s each on 16 vCPUs (AMD EPYC, Intel Xeon).", "r²SCAN relaxation of the superlattice (120 atoms): 327 s on 16 vCPUs (Intel Xeon)."]}